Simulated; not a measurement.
{"formula": "NpSe4Cl6", "space_group": "P-1", "property": "band gap", "method": {"name": "HSE06, without phonons or spin–orbit coupling", "program": "dft", "known_error": "We have no test on such magnets, and in our tests on four magnetic dioxides of actinides HSE06 missed the measured gap by 0.3 eV on average."}, "notes": ["The least direct gap is taken within one spin.", "Spin–orbit coupling, which is left out, splits a partly filled f shell, and may change this gap markedly.", "Coordinates of k are in the reciprocal axes of the conventional cell.", "The remaining notes are on the crystal's structure and ground state.", "A partly filled 5f shell has several states in r²SCAN, and a calculation can end in one that is up to 0.1 eV per atom above the lowest, with another gap and another ranking of the magnetic orders.", "The ground state's moments on neptunium are the spins alone, without the orbital moments that spin–orbit coupling brings. The real moments on neptunium, and their order, may be quite different, or they may vanish.", "r²SCAN puts the filled 5f levels of neptunium too high and the empty ones too low, so the real gap may be much wider than r²SCAN's, as it was by 1.5 to 2 eV in our tests of three dioxides.", "r²SCAN+rVV10 can choose the wrong magnetic order, or give one to a crystal that really has none."], "caution": "The crystal's structure or ground state is in some doubt; see the notes after the results.", "values": {"band_gap_eV": 1.88, "gap_type": "indirect", "valence_top_at": "zone-boundary point k = (0, 0, 0.5)", "conduction_bottom_at": "zone-boundary point k = (0.5, 0, 0)", "least_direct_gap_eV": 1.93, "least_direct_gap_at": "zone-boundary point k = (0, 0.5, 0)", "band_gap_with_spin_orbit_eV": null}, "structure": {"cell": {"a": 7.297, "b": 7.206, "c": 8.131, "alpha": 96.93, "beta": 111.27, "gamma": 119.94}, "sites": [["Np", "1a", 0, 0, 0], ["Se", "2i", 0.1379, 0.762, 0.5026], ["Se", "2i", 0.2389, 0.5822, 0.6969], ["Cl", "2i", 0.2188, 0.1921, 0.8105], ["Cl", "2i", 0.2678, 0.3949, 0.2666], ["Cl", "2i", 0.3263, 0.9193, 0.1535]], "relaxed_in": "r²SCAN+rVV10", "starting_structure": "a guess, made by putting other elements into another crystal's structure, and relaxing or resizing it with learned potentials"}, "ground_state": {"method": "r²SCAN+rVV10", "program": "dft", "energy_above_hull_meV_per_atom": 0, "band_gap_eV": 0.75, "band_gap_with_spin_orbit_eV": 0.61, "magnetic_order": "ferromagnetic", "kind_of_order_is_decided_in_this_method": false}, "notes_on_the_results": {"notes": ["Both edges belong to the majority spin.", "HSE06 with spin–orbit coupling isn't set up here for magnets. The change that the coupling makes in r²SCAN+rVV10 would leave a gap of 1.74 eV, but what it does to this partly filled shell there needn't hold in HSE06.", "The remaining notes are on the crystal's structure and ground state.", "The crystal's relaxation moved far from the starting structure.", "The magnetic order is undecided, since the lowest states are too close to rank with confidence. The spins lie 7.2 Å or more apart and hardly couple, so they would be paramagnetic at all but the lowest temperatures.", "The gap depends on the order: in r²SCAN+rVV10 and on the same k-points, another state, with opposed spins and no net moment, has a gap that is 0.05 eV wider."]}, "run_times": {"this_property": ["HSE06 single point with band energies, 2 runs (11 atoms, 3×3×3 k-mesh, bands at 8 k-points, spin-polarised): 6.7 to 9.9 min each on 16 vCPUs (Intel Xeon).", "PBEsol+U single point, 2 runs (11 atoms, 8 k-points, spin-polarised): 17 to 57 s each on 4 vCPUs (Intel Xeon).", "PBEsol+U search for the lowest filling of the orbitals (11 atoms, 8 k-points, spin-polarised, light settings): 47 s on 4 vCPUs (Intel Xeon).", "Together these used 4.6 vCPU-hours."]}}